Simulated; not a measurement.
{"formula": "Cs2C3HO3N3·2H2O", "space_group": "Imm2", "property": "band gap", "method": {"name": "HSE06, without phonons or spin–orbit coupling, but for the values that name the coupling", "program": "dft", "known_error": "In our tests on crystals other than halides to which it gave 4 to 6 eV, HSE06 missed 14 measured band gaps by 0.4 eV on average, nearly always too narrow, and 28 edges of absorption by as much, either way."}, "notes": ["Coordinates of k are in the reciprocal axes of the conventional cell."], "values": {"band_gap_eV": 5.98, "gap_type": "indirect", "valence_top_at": "zone-boundary point k = (0, 0.5, 0.5)", "conduction_bottom_at": "zone-boundary point k = (0.5, 0, 0.5)", "least_direct_gap_eV": 6.25, "least_direct_gap_at": "zone-boundary point k = (0.5, 0, 0.5)", "band_gap_with_spin_orbit_eV": 5.97}, "structure": {"cell": {"a": 4.054, "b": 17.995, "c": 6.668}, "sites": [["Cs", "4d", 0, 0.3537, 0], ["C", "2a", 0, 0, 0.2811], ["C", "4d", 0, 0.0669, 0.9854], ["O", "2a", 0, 0, 0.4706], ["O", "4d", 0, 0.1258, 0.8815], ["O", "4d", 0, 0.2836, 0.531], ["N", "2a", 0, 0, 0.885], ["N", "4d", 0, 0.0671, 0.185], ["H", "2a", 0, 0, 0.7316], ["H", "8e", 0.189, 0.3138, 0.4902]], "relaxed_in": "r²SCAN", "starting_structure": "a calculated one from the Open Quantum Materials Database"}, "ground_state": {"method": "r²SCAN", "program": "dft", "energy_above_hull_meV_per_atom": 3, "band_gap_eV": 5.05, "magnetic_order": "none"}, "notes_on_the_results": {"notes": ["The gap with spin–orbit coupling is HSE06's, less the 0.01 eV that the coupling takes from the gap in r²SCAN on this structure."]}, "run_times": {"this_property": ["HSE06 single point with band energies (18 atoms, 36 k-points, bands at 5 k-points): 21 s on 16 vCPUs (AMD EPYC).", "r²SCAN+SOC single point with band energies (18 atoms, 40 k-points, with a search for the band edges over many further k-points): 30 s on 16 vCPUs (AMD EPYC).", "Together these used 14 vCPU-minutes.", "Of these, the runs added for a study of the band edges with spin–orbit coupling (methods run: r²SCAN+SOC) used 8.0 vCPU-minutes.", "A calculation may also rest on runs that weren't added for it."]}}